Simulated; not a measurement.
{"formula": "UBr4Cl", "space_group": "P-1", "property": "refractive index and optical absorption", "method": {"name": "r²SCAN+rVV10 by independent particles, moved to HSE06's gap, without excitons, local fields, phonons or spin–orbit coupling", "program": "dft", "known_error": "We have no test on magnets, and in our tests on 54 other crystals with direct gaps over 1.2 eV, it missed the refractive index measured below the gap by 3% on average."}, "notes": ["In a magnet one shift for all transitions is crude, and those within an ion's own shell, which colour many such crystals, are missing. With uranium, spin–orbit coupling could lower the edge by anything from almost nothing to about 1.2 eV, and no value from this spectrum is corrected for that. If p, d or f levels of uranium form a band edge, spin–orbit coupling mixes them, which can brighten a weak or forbidden transition, though not one that parity forbids, and can shrink the spread between polarisations. r²SCAN+rVV10 misplaces the f levels of uranium, so the transitions from or to them are unreliable.", "Spin–orbit coupling, which is left out, splits a partly filled f shell, and may change the gap and this spectrum markedly.", "The onsets share the error of HSE06's gap. We have no test on such magnets, and in our tests on four magnetic dioxides of actinides HSE06 missed the measured gap by 0.3 eV on average.", "The remaining notes are on the crystal's structure and ground state.", "A partly filled 5f shell has several states in r²SCAN, and a calculation can end in one that is up to 0.1 eV per atom above the lowest, with another gap and another ranking of the magnetic orders.", "The ground state's moments on uranium are the spins alone, without the orbital moments that spin–orbit coupling brings. The real moments on uranium, and their order, may be quite different, or they may vanish.", "r²SCAN puts the filled 5f levels of uranium too high and the empty ones too low, so the real gap may be much wider than r²SCAN's, as it was by 1.5 to 2 eV in our tests of three dioxides.", "With spin–orbit coupling a gap in r²SCAN+rVV10 is usually too narrow, so it needn't be nearer the real one than the gap without.", "r²SCAN+rVV10 can choose the wrong magnetic order, or give one to a crystal that really has none."], "structure": {"cell": {"a": 6.528, "b": 7.238, "c": 10.113, "alpha": 107.82, "beta": 90.89, "gamma": 115.56}, "sites": [["U", "2i", 0.1054, 0.2184, 0.2156], ["Br", "2i", 0.0794, 0.806, 0.5585], ["Br", "2i", 0.2677, 0.1921, 0.9531], ["Br", "2i", 0.3179, -0.002, 0.255], ["Br", "2i", 0.4731, 0.5928, 0.3387], ["Cl", "2i", 0.1087, 0.6017, 0.8476]], "relaxed_in": "r²SCAN+rVV10", "starting_structure": "a calculated one from the Open Quantum Materials Database"}, "values": {"refractive_index_at_long_wavelengths": 2.01, "electronic_permittivity": 4.05, "refractive_index_at_589_nm": 2.12, "refractive_index_at_589_nm_by_polarisation": {"at 50° from a": 2.08, "nearly perpendicular to the ab plane": 2.12, "at 25° from b": 2.14}, "birefringence_at_long_wavelengths": 0.049, "birefringence_at_589_nm": 0.055, "abbe_number": null, "onset_of_direct_absorption_at_1_per_μm_eV": 3.06, "onset_above_band_gap_eV": 0.41, "onset_of_direct_absorption_at_10_per_μm_eV": 3.5, "direct_absorption_at_589_nm_per_μm": 0, "efficiency_of_an_ideal_solar_cell_0.5_μm_thick_by_direct_absorption_percent": 3.7}, "ground_state": {"method": "r²SCAN+rVV10", "program": "dft", "energy_above_hull_meV_per_atom": 2, "magnetic_order": "antiferromagnetic"}, "notes_on_the_results": {"notes": ["Every transition is moved up by 1.32 eV, which makes the least direct gap 2.67 eV, as in HSE06. That is also its band gap, to within 0.02 eV.", "The transition across r²SCAN+rVV10's least direct gap is forbidden or nearly so: its Kane energy 2|p|²/m is under 0.01 eV. No transition at that point up to 3.0 eV higher has a mean Kane energy of 1 eV.", "Direct absorption that is under 1 per μm, but can still matter in a thick piece, begins at the least direct gap of 2.67 eV.", "Some polarisation reaches 1 per μm at 3.04 eV, and at 3.19 eV all of them do, a spread of 0.15 eV. The first polarisation lies at 18° from a and the last at 32° from c, 70° apart.", "Up to 10 eV, the mean ε₂, smoothed by 0.1 eV, has peaks of 3.6 at 3.7 eV, 3.3 at 6.1 eV and 3.9 at 7.3 eV.", "The mean index rises by 0.1018 from 656 to 486 nm, for an Abbe number of 11.0, which doesn't count, since the crystal absorbs at or near those wavelengths.", "Sunlight (AM1.5G) offers 4.5 mA/cm² above the band gap of 2.65 eV, of which a film 500 nm thick on a mirror, with no reflection at its front, absorbs 1.7. With only the radiative loss of a perfect absorber with that gap, a film's efficiency would be 3.7%."]}, "run_times": {"this_property": ["HSE06 single point with band energies, 2 runs (24 atoms, 12 k-points, bands at 7 k-points, spin-polarised): 12 to 19 min each on 32 vCPUs (Intel Xeon).", "PBEsol+U single point, 2 runs (24 atoms, 4 k-points, spin-polarised): 39 to 41 s each on 4 vCPUs (Intel Xeon).", "PBEsol+U search for the lowest filling of the orbitals (24 atoms, 4 k-points, spin-polarised, light settings): 2.5 min on 4 vCPUs (Intel Xeon).", "r²SCAN+rVV10 single point with independent-particle optics, 2 runs (24 atoms, 60 k-points, spin-polarised): 3.5 min (1 k-point for the optics, 88 empty bands) and 66 min (186 empty bands, k·p interpolation between the k-points) on 16 vCPUs (Intel Xeon).", "Together these used 35 vCPU-hours."]}}